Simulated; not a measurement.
{"material": "amorphous Ge₄₃Te₅₇", "family": "infrared chalcogenide glasses", "design": {"base": "Ge", "second": "Te", "second_percent": 57, "third": null, "third_percent": 0, "fourth": null, "fourth_percent": 0}, "nominal_atomic_percent": {"Ge": 43.0, "Te": 57.0}, "method": "One cell of this glass, which learned potentials quenched from the melt and DFT then relaxed. One cell's values scatter about the glass's. The melts were cooled under a load, which was chosen to bring six trial glasses near their measured densities. So fast a quench leaves more disorder than a real glass has, and the composition may really crystallise or unmix. VASP then calculated the cells in r²SCAN+rVV10 at one k-point, without spin. A cell counts as relaxed if no force is over 0.15 eV/Å. A learned potential proposes how the ions follow a strain or a field, and directions in which it slides are pinned. That can leave one cell's modulus a fifth too high. The moduli are Voigt's averages, an upper bound. Neighbours are counted within 0.4 Å of the sum of their covalent radii but not across four-membered rings, and their means are over the atoms. The mean bond length averages each kind of bond's median. The formation energy is from the elements' crystals and molecules, whose runs had their own cutoff and k-meshes, with no correction. The electrons' responses are plain r²SCAN's. The spectrum is of independent electrons on a finer mesh, with the empty bands raised by HSE06's shift. Tauc's line is fitted where α is 100,000 to 400,000 per cm. The index is at 1550 nm, from that spectrum alone. The index leaves out the defects' absorption, below the Tauc gap or under 0.25 eV in r²SCAN. A nearly gapless cell's index can be a fifth from the others'.", "check_against_measurements": {"summary": "Against measurements on chalcogenide films and glasses, this method's mean error, and its root-mean-square error in a change, were: density 3% low and 4% (32 cases, and 1 with no value); Young's modulus 14% low and 20% (32 cases); index 7% high and 11% (18 cases); dielectric constant κ 4% high and 24% (8 cases, and 2 with no value); Tauc gap 22% low and 29% (27 cases). Over amorphous materials of all sorts, they were 1% high and 2% for 50 bond lengths, and 1% high and 13% for 53 coordination numbers. Between like materials the Tauc gap did no better than predicting no change. There were too few cases to judge dielectric constant κ. No formation energy or thermal conductivity was compared.", "properties": {"density": {"bar": "met", "least_change_taken_as_resolved": "10%"}, "Young's modulus": {"bar": "missed, with an error in a change of 20%, against a bar of 13% and 44% for predicting no change", "least_change_taken_as_resolved": "22%"}, "refractive index": {"bar": "missed, with an error in a change of 11%, against a bar of 3.5% and 22% for predicting no change", "least_change_taken_as_resolved": "13%"}, "mean bond length": {"bar": "missed, with an error in a change of 2.7% among films, against a bar of 2% and 22% for predicting no change", "least_change_taken_as_resolved": "4%"}, "mean coordination number": {"bar": "missed, with an error in a change of 13% (15% among films), against a bar of 10% and 69% for predicting no change", "least_change_taken_as_resolved": "17%"}}, "failed": {"Tauc gap, between like materials": "an error in a change of 29%, against a bar of 9% and 24% for predicting no change"}}, "atoms_in_the_cell": {"Ge": 43, "Te": 57}, "density_g_per_cm3": 5.508, "youngs_modulus_gpa": 26.774, "mean_coordination": 2.82, "mean_bond_length_angstrom": 2.705, "formation_energy_ev_per_atom": 0.066, "bulk_modulus_gpa": 19.438, "shear_modulus_gpa": 10.537, "failures": [], "structure_from_the_learned_potential": {"cubic_cell_side_angstrom": 14.562, "positions_angstrom": {"Ge": [[1.213, 4.742, 3.007], [8.153, 7.335, 5.441], [9.547, 1.026, 14.344], [1.821, 10.46, 3.736], [2.659, 12.006, 13.883], [7.889, 10.036, 11.246], [13.88, 1.83, 2.297], [2.611, 14.2, 2.7], [13.003, 10.771, 5.307], [2.585, 6.749, 13.733], [7.948, 14.137, 11.35], [13.663, 6.428, 0.684], [13.583, 0.003, 4.017], [5.88, 1.632, 11.347], [11.143, 4.631, 8.528], [9.888, 4.174, 1.608], [2.007, 7.876, 7.325], [7.353, 1.754, 7.643], [0.1, 3.814, 7.635], [14.519, 9.981, 11.498], [10.291, 6.381, 13.252], [13.049, 11.304, 9.647], [9.921, 11.749, 0.183], [5.219, 9.384, 0.535], [4.541, 0.974, 3.667], [9.008, 14.407, 4.754], [7.795, 2.263, 2.609], [2.785, 14.355, 12.774], [8.009, 8.11, 8.642], [9.828, 8.228, 2.249], [8.696, 2.786, 11.118], [14.559, 6.775, 6.121], [5.762, 4.403, 4.912], [5.66, 5.756, 11.788], [9.871, 11.98, 4.295], [11.049, 8.76, 12.836], [2.552, 2.347, 10.078], [14.395, 6.607, 9.658], [10.401, 13.664, 11.339], [1.068, 8.267, 0.47], [2.338, 11.58, 8.034], [3.568, 4.261, 6.287], [13.834, 0.623, 10.191]], "Te": [[8.303, 9.774, 13.764], [9.295, 5.464, 11.017], [6.039, 8.346, 10.38], [0.364, 10.785, 14.394], [1.312, 2.423, 4.111], [14.28, 11.94, 7.27], [8.512, 6.466, 0.74], [14.228, 8.777, 4.199], [3.057, 8.536, 2.174], [1.329, 13.485, 4.879], [6.052, 3.486, 9.419], [13.302, 5.47, 3.195], [12.128, 0.708, 6.12], [4.041, 10.1, 12.78], [4.6, 0.83, 14.403], [12.501, 7.42, 7.881], [5.118, 6.675, 14.458], [2.78, 6.113, 4.521], [11.146, 1.479, 12.313], [5.048, 3.304, 2.589], [6.313, 6.724, 3.77], [4.26, 3.179, 12.903], [0.936, 1.692, 12.22], [11.949, 8.922, 0.929], [7.974, 3.085, 14.401], [8.247, 5.769, 7.532], [13.564, 7.509, 12.092], [7.95, 13.552, 13.976], [11.805, 12.054, 12.808], [12.424, 3.476, 6.086], [12.373, 12.255, 3.166], [0.583, 12.85, 10.505], [10.65, 10.458, 6.303], [5.3, 13.025, 6.515], [4.025, 6.284, 7.955], [1.443, 4.59, 0.364], [0.869, 1.275, 8.065], [10.523, 0.918, 2.134], [8.115, 3.137, 5.395], [2.922, 5.934, 11.274], [4.031, 12.306, 1.557], [0.762, 0.032, 0.932], [6.836, 14.258, 3.027], [6.633, 12.098, 10.395], [4.417, 1.095, 6.328], [11.408, 13.361, 9.015], [9.853, 2.037, 8.778], [13.411, 4.059, 10.077], [2.025, 9.34, 9.583], [7.968, 13.443, 7.086], [8.315, 10.321, 2.829], [3.267, 9.831, 5.954], [11.814, 4.462, 14.2], [7.415, 9.587, 6.567], [10.531, 7.017, 4.419], [10.021, 9.235, 9.944], [3.916, 14.511, 10.307]]}}, "structure_relaxed_by_dft": {"cubic_cell_side_angstrom": 14.634, "positions_angstrom": {"Ge": [[1.056, 4.781, 3.049], [8.1, 7.374, 5.491], [9.593, 0.831, 14.395], [1.779, 10.604, 3.521], [2.747, 12.194, 14.04], [7.839, 10.071, 11.325], [13.993, 1.876, 2.542], [2.674, 14.347, 2.766], [13.198, 10.763, 5.279], [2.689, 6.834, 13.764], [7.962, 14.076, 11.476], [13.761, 6.304, 0.477], [13.674, 14.525, 4.131], [5.913, 1.81, 11.062], [11.132, 4.461, 8.264], [10.421, 3.767, 1.544], [2.049, 8.13, 7.182], [7.162, 1.878, 7.792], [14.632, 3.674, 7.542], [13.977, 10.875, 11.998], [10.28, 6.312, 13.41], [13.734, 10.157, 9.322], [9.939, 11.519, 0.389], [5.295, 9.461, 0.469], [4.639, 1.01, 3.691], [9.344, 0.06, 4.808], [7.707, 2.574, 2.716], [2.853, 14.514, 12.894], [7.94, 8.271, 8.675], [9.917, 8.253, 2.361], [8.676, 2.734, 11.291], [0.054, 6.899, 6.17], [5.602, 4.483, 5.086], [5.62, 5.829, 11.679], [10.135, 12.199, 4.28], [11.042, 8.678, 12.875], [2.288, 2.289, 10.139], [14.481, 6.632, 9.82], [10.388, 13.488, 11.26], [1.087, 8.335, 0.454], [2.437, 11.701, 7.955], [3.342, 4.408, 6.483], [13.691, 0.201, 10.346]], "Te": [[8.294, 9.643, 13.828], [9.029, 5.448, 11.286], [5.926, 8.393, 10.422], [0.448, 11.03, 0.027], [1.364, 2.553, 4.318], [14.387, 11.958, 7.34], [8.725, 6.307, 0.995], [14.336, 8.713, 4.138], [3.13, 8.629, 2.107], [1.421, 13.564, 4.937], [5.565, 3.657, 9.165], [13.151, 5.396, 3.048], [12.113, 0.397, 6.285], [4.06, 10.303, 12.844], [4.829, 0.819, 14.432], [12.743, 7.946, 8.056], [5.264, 6.782, 14.391], [2.621, 6.213, 4.558], [10.999, 1.397, 12.227], [5.039, 3.398, 2.67], [6.233, 6.762, 3.83], [4.472, 3.124, 12.891], [0.928, 1.656, 12.461], [11.927, 9.006, 0.909], [8.13, 3.0, 14.548], [8.163, 5.885, 7.637], [13.701, 7.809, 12.217], [8.013, 13.378, 14.122], [11.896, 12.316, 13.099], [12.333, 3.258, 5.968], [12.652, 12.247, 3.087], [0.897, 12.815, 10.783], [10.826, 10.644, 6.291], [5.639, 13.072, 6.347], [4.056, 6.61, 7.864], [1.499, 4.604, 0.444], [0.597, 1.092, 8.216], [11.113, 0.875, 1.789], [7.989, 3.323, 5.642], [2.803, 5.93, 11.35], [4.074, 12.396, 1.68], [0.847, 0.224, 1.02], [6.978, 14.594, 2.963], [6.602, 12.121, 10.376], [4.511, 0.977, 6.353], [11.734, 13.138, 9.121], [9.836, 2.129, 8.843], [13.327, 4.151, 9.998], [1.819, 9.464, 9.472], [8.298, 13.531, 7.05], [8.474, 10.466, 2.911], [3.26, 10.058, 5.786], [11.991, 4.379, 13.967], [7.386, 9.658, 6.545], [10.539, 7.096, 4.606], [9.985, 9.272, 10.044], [3.811, 14.629, 10.358]]}}, "run_times": ["melt and quench on a learned NEP in LAMMPS, and an anneal on PET-MAD-S 1.6, 6 runs (100 atoms): 816 to 1,167 s each on 4 vCPUs (Intel Xeon).", "r²SCAN+rVV10 relaxation in VASP, 4 runs (100 atoms): 527 to 2,730 s each on 16 vCPUs (AMD EPYC, Intel Xeon).", "r²SCAN response to a field in VASP, with no result: 60 s on 16 vCPUs (Intel Xeon).", "r²SCAN+rVV10 elastic constants in VASP, 4 runs (100 atoms): 691 to 1,778 s each on 16 vCPUs (AMD EPYC, Intel Xeon).", "HSE06 levels in VASP, 3 runs (100 atoms): 201 to 229 s each on 16 vCPUs (AMD EPYC, Intel Xeon).", "r²SCAN optical spectrum in VASP, 3 runs (100 atoms): 415 to 904 s each on 16 vCPUs (AMD EPYC).", "r²SCAN response to a field in VASP, 2 runs (100 atoms): 3,128 to 3,292 s each on 16 vCPUs (AMD EPYC).", "r²SCAN+rVV10 force constants in VASP, 2 runs (100 atoms): 483 to 620 s each on 16 vCPUs (AMD EPYC)."]}